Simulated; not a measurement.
{"fragment": "(CH3)3CNH2", "formula": "C4H11N", "covered_by": "I*, 6 in the cell, or 5.3 a nm²", "face": "Mo(110)", "about": "Part of a network of reactions for the thermal atomic layer deposition of Mo on itself. The slab was cut from the crystal at rev-vdW-DF2's lattice (a = 3.149 Å), and is 6.7 Å thick, with its lowest 50% of atoms held. In rev-vdW-DF2's tests of this slab with Cl, CO and an adatom, a finer k-mesh than the energies' moved an energy of adsorption by up to 0.03 eV (1.5%), a wider cell (where the site was the same) by 0.02 eV (0.8%), and more held layers by 0.02 eV (0.9%), where the percentages are of those energies' mean size. ", "method": "Plane-wave PAW DFT in our DFT code. rev-vdW-DF2 made the structures and vibrations, from starts that learned potentials proposed, and r²SCAN+rVV10, optB88-vdW and RPBE are single points on those structures. optB88-vdW is close kin to rev-vdW-DF2, so their agreement shows little. RPBE has no dispersion, so it binds large fragments too weakly, to the slab and to each other. A star marks what is adsorbed. Energies are electronic, with no zero-point energy unless they say so. PET-MAD ran with D3 dispersion. The slab is Mo64, with its lowest 32 atoms held, in a cell of 1.12 nm² by 25 Å, with a dipole correction. Its k-mesh is 2×2 shifted for structures and 3×3 for energies, which are extrapolated from a Gaussian smearing of 0.2 eV. Each energy had a search for lower electronic states. rev-vdW-DF2's also tested for a magnet, and the other methods have spin only where it found one. In a bond or a structure the slab's atoms are marked (s) and the layer's (l), and z is from the slab's highest atom under the layer alone. Atoms count as bonded within 1.22 times the sum of their covalent radii plus 0.1 Å, and hollows of different stacking aren't told apart. Wavenumbers are with the slab held still, so by the reduced mass the stretch of a bond to one of its atoms is too low, by up to about half where that atom is much the lighter. The layer is held still too, so the stretch of a heavy atom's bond to one of its light atoms can be several times too low. The layer's copies are spectators, and whatever the equation names is added to them. Every structure has that same count, which stay whole on the slab but are arranged anew, and its energy is taken against the layer alone, as its own search arranged it, which needn't be the lowest way. What is added can squeeze the spectators into the rest of a small cell, which can cost more than on a wide face at this coverage. Only a metal atom that is added, bare or in a complex, may bond to spectators, and not if one of its ligands is their like. Any other bond to one counts as another species, and so as another step. Whether such a layer would form, or last at a process's temperature, isn't tested here.", "the_layer_alone_in_rev-vdW-DF2": {"copies_by_their_bonds": {"I to 3 Mo": 6}}, "known_errors": ["Against 9 binding energies of H, O and small molecules on Ru, Rh and Ir, derived from measurements, the mean absolute error was 0.33 eV (29% of the mean size) in rev-vdW-DF2, 0.49 (43%) in r²SCAN+rVV10, 0.33 (29%) in optB88-vdW and 0.29 (25%) in RPBE. In rev-vdW-DF2, all of them were too strong. RPBE's error is mostly that of NH₃ and two alkanes, which it binds too weakly or not at all. In rev-vdW-DF2, 7 differences between them of over 0.2 eV (0.61 on average) were 25% off, and 100% had the right sign. So rev-vdW-DF2 missed our pass mark (0.2 eV and 25%, with differences under 50% off and 85% right in sign). Trends between faces are barely tested. No measured case had a halogen, a precursor or a large ligand, or was on Mo or a compound.", "That check is of clean faces. Among spectators only two values were checked, water's binding among O on Ru and CO's barrier to burning among O on Rh (with 0.44 of a layer, against the measured 0.5), and the mean absolute error was 0.18 eV (20% of the mean size) in rev-vdW-DF2, 0.33 (37%) in r²SCAN+rVV10, 0.18 (21%) in optB88-vdW and 0.27 (30%) in RPBE. These are too few for a pass.", "A lower arrangement may exist. A fragment that is no step's reactant has seldom had such a start.", "Of 161 random states and tops on covered faces, a search twice as long from another seed found one lower by over 0.1 eV for 29 (18%), by 1.12 eV at most, and only a higher one for 25. It found one for 1 of the 2 that had none.", "In 14 random cases with no spin in the narrower cells, VASP's r²SCAN+rVV10 gave the saddles' heights over their two ends within 0.008 eV of this program's on average (1.0% of their mean size), and 0.04 eV at worst."], "search": "The learned potential PET-MAD relaxed 72 starts, and then 32 changes to the lowest. Another learned potential relaxed the lowest again. DFT relaxed 3 of the proposed structures.", "reaction": "(CH3)3CNH2(g) → (CH3)3CNH2*", "its_energy_eV": {"covered": {"rev-vdW-DF2": -0.72, "r²SCAN+rVV10": -0.89, "optB88-vdW": -0.8, "RPBE": 0.65, "range": "1.54 eV, 201% of their mean size (0.17 eV without RPBE)", "signs": "differ, but only by RPBE's"}, "clean": {"rev-vdW-DF2": -1.34, "r²SCAN+rVV10": -1.49, "optB88-vdW": -1.4, "RPBE": -0.36}}, "rise_from_the_clean_face_eV": {"rev-vdW-DF2": 0.62, "r²SCAN+rVV10": 0.59, "optB88-vdW": 0.61, "RPBE": 1.01, "range": "0.42 eV, 59% of their mean size (0.03 eV without RPBE)", "signs": "agree"}, "in_rev-vdW-DF2": {"bonded": "N to 1 Mo", "bonded_on_the_clean_face": "N to 1 Mo", "bonds_to_the_slab_Å": {"N14–Mo(s)": [2.42]}, "own_bonds_Å": {"C1–C5": 1.54, "C5–C6": 1.52, "C5–C10": 1.52, "C5–N14": 1.52}, "bader_charge_e": -0.01, "bader_charges_e": {"C1": 0.01, "C5": 0.31, "C6": 0.01, "C10": 0.02, "N14": -1.02}, "work_function_eV": {"the_layer_alone": 4.17, "with_it": 3.72}, "wavenumbers_cm-1": "77 83 109 110 133 157 215 281 302 318 370 399 429 478 527 727 851 910 921 940 996 998 1083 1117 1177 1244 1313 1348 1352 1377 1418 1424 1430 1441 1453 1459 1544 2930 2942 2952 2998 3003 3008 3017 3031 3043 3249 3309", "to_the_nearest_spectators_Å": ["H9–I(l) 2.86", "H8–I(l) 2.90", "H15–I(l) 2.92"], "structure_Å": "C1 0.00 0.00 4.86; H2 0.37 -1.01 4.63; H3 -0.39 0.00 5.89; H4 0.85 0.69 4.82; C5 -1.11 0.42 3.88; C6 -2.27 -0.56 3.96; H7 -2.79 -0.45 4.93; H8 -2.98 -0.39 3.15; H9 -1.92 -1.60 3.90; C10 -1.56 1.83 4.22; H11 -0.71 2.53 4.22; H12 -2.02 1.85 5.22; H13 -2.31 2.19 3.49; N14 -0.52 0.42 2.48; H15 -0.03 -0.48 2.38; H16 0.24 1.11 2.49; Mo(s) -1.03 0.57 0.12; I(l) -0.67 -3.56 2.23; I(l) -4.87 1.59 2.21; I(l) 2.89 -0.59 2.24"}, "run_times": ["a search for a fragment's layers with the learned potential PET-MAD (74 atoms): 528 s on 16 vCPUs (AMD EPYC).", "anneals by molecular dynamics, and relaxations with a learned potential, and not DFT (70 atoms): 91 s on one shared H100.", "relaxations with a learned potential, and not DFT, 2 runs (70 to 86 atoms): 1 to 3 s each on one shared H100.", "rev-vdW-DF2 relaxation of a slab in our DFT code, 7 runs (70 to 86 atoms): 46 to 326 s each on 16 vCPUs (AMD EPYC, Intel Xeon).", "rev-vdW-DF2 single point on a slab in our DFT code, with a search for lower electronic states, 4 runs (70 to 86 atoms): 30 to 571 s each on 16 vCPUs (AMD EPYC, Intel Xeon).", "a search for a fragment's poses with the learned potential PET-MAD (80 atoms): 191 s on 16 vCPUs (AMD EPYC).", "a search for a fragment's poses among spectators with the learned potential PET-MAD (86 atoms): 316 s on 16 vCPUs (AMD EPYC).", "r²SCAN+rVV10 single point on a slab in our DFT code, with a search for lower electronic states, 2 runs (70 to 86 atoms): 149 to 316 s each on 16 vCPUs (AMD EPYC).", "optB88-vdW single point on a slab in our DFT code, with a search for lower electronic states, 2 runs (70 to 86 atoms): 118 to 159 s each on 16 vCPUs (Intel Xeon).", "RPBE single point on a slab in our DFT code, with a search for lower electronic states, 2 runs (70 to 86 atoms): 58 to 101 s each on 16 vCPUs (AMD EPYC, Intel Xeon).", "rev-vdW-DF2 force constants of an adsorbate by finite differences in our DFT code, 3 runs (86 atoms): 728 to 1,350 s each on 16 vCPUs (AMD EPYC, Intel Xeon)."]}